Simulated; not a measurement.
{"formula": "CaSiP2", "space_group": "C2/c", "property": "refractive index and optical absorption", "method": {"name": "r²SCAN by independent particles, moved to HSE06's gap, without excitons, local fields, phonons or spin–orbit coupling", "program": "dft", "known_error": "In our tests on 54 crystals with direct gaps over 1.2 eV, it missed the refractive index measured below the gap by 3% on average, while Abbe numbers were about a quarter too high, and absorption near the edge was often only half the measured."}, "notes": ["The onsets share the error of HSE06's gap. In our tests on 150 semiconductors to which it gave 1 to 4 eV, HSE06 missed the measured gap by 0.3 eV on average, and was up to about 1 eV too narrow in ionic ones.", "The remaining notes are on the crystal's structure and ground state.", "The gap in r²SCAN is typically 20 to 30% too narrow, by our tests."], "caution": "Some of these results are doubtful; see the notes after them.", "structure": {"cell": {"a": 10.233, "b": 10.121, "c": 13.455, "beta": 100.87}, "sites": [["Ca", "8f", 0.0125, 0.1683, 0.388], ["Ca", "8f", 0.2003, 0.4588, 0.1202], ["Si", "8f", 0.1025, 0.1869, 0.6555], ["Si", "8f", 0.1437, 0.4366, 0.843], ["P", "4e", 0, 0.4202, 0.25], ["P", "4e", 0, 0.9425, 0.25], ["P", "8f", 0.0267, 0.332, 0.9451], ["P", "8f", 0.189, 0.0446, 0.5565], ["P", "8f", 0.242, 0.1949, 0.2451]], "relaxed_in": "r²SCAN", "starting_structure": "a calculated one from the Alexandria database"}, "values": {"refractive_index_at_long_wavelengths": 2.91, "electronic_permittivity": 8.49, "refractive_index_at_589_nm": 3.27, "refractive_index_at_589_nm_by_polarisation": {"perpendicular to the ab plane": 3.23, "along b": 3.28, "along a": 3.29}, "birefringence_at_long_wavelengths": 0.039, "birefringence_at_589_nm": 0.06, "abbe_number": null, "onset_of_direct_absorption_at_1_per_μm_eV": 2.29, "onset_above_band_gap_eV": 0.64, "onset_of_direct_absorption_at_10_per_μm_eV": 2.94, "direct_absorption_at_589_nm_per_μm": 0.18, "efficiency_of_an_ideal_solar_cell_0.5_μm_thick_by_direct_absorption_percent": 12.8}, "ground_state": {"method": "r²SCAN", "program": "dft", "energy_above_hull_meV_per_atom": 24, "magnetic_order": "none"}, "notes_on_the_results": {"notes": ["Every transition is moved up by 0.42 eV, which makes the least direct gap 1.68 eV, as in HSE06. The band gap in HSE06 is 1.64 eV, and without phonons nothing is absorbed between the two.", "The transition across r²SCAN's least direct gap, at Γ, is forbidden or nearly so: its Kane energy 2|p|²/m is under 0.01 eV. The first transition at that point whose mean Kane energy is 1 eV or more lies 1.47 eV higher.", "Direct absorption that is under 1 per μm, but can still matter in a thick piece, begins at the least direct gap of 1.68 eV.", "The polarisations' onsets lie close together: their spread, from where one reaches 1 per μm to where all do, is 0.08 eV.", "Up to 9 eV, the mean ε₂, smoothed by 0.1 eV, has a peak of 17 at 4.9 eV.", "Light of 589 nm lies above the direct gap, so the index there is the real part of a complex one, which we haven't tested and which can change fast with the wavelength. The mean index rises by 0.3488 from 656 to 486 nm, for an Abbe number of 6.5, which doesn't count, since the crystal absorbs at or near those wavelengths.", "Sunlight (AM1.5G) offers 24.3 mA/cm² above the band gap of 1.64 eV, of which a film 500 nm thick on a mirror, with no reflection at its front, absorbs 10.5. With only the radiative loss of a perfect absorber with that gap, a film's efficiency would be 12.8%.", "The remaining notes are on the crystal's structure and ground state.", "Another structure of this formula, one from the Materials Project in space group P4_12_12, lies 10 meV per atom below the crystal."]}, "run_times": {"this_property": ["HSE06 single point with band energies (32 atoms, 18 k-points, bands at 5 k-points): 53 s on 32 vCPUs (Intel Xeon).", "r²SCAN single point with independent-particle optics (32 atoms, 30 k-points, 265 bands, k·p interpolation between the k-points): 49 s on 16 vCPUs (AMD EPYC).", "r²SCAN single point with independent-particle optics (32 atoms, 30 k-points, 1 k-point for the optics, 86 empty bands): 19 s on 16 vCPUs (AMD EPYC).", "Together these used 46 vCPU-minutes."]}}